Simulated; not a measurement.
{"formula": "Ti4CBi2", "space_group": "Pbam", "property": "electric field gradients and quadrupole couplings", "method": {"name": "r²SCAN", "program": "dft", "known_error": "In our tests on 74 crystals, none a known magnet or with a U, 83 quadrupole couplings lay typically 10% from the measured ones, but small ones can be far off, and in four salts with nearly degenerate d orbitals Fe's Mössbauer splittings were mostly 1.6 to 3 times too large."}, "notes": ["The gradients are for atoms at rest. Vzz is the tensor's principal value of largest size. A coupling is the size of eQVzz/h, for the isotope's tabulated quadrupole moment Q (Stone, IAEA, INDC(NDS)-0833, 2021, and for Bi arXiv:2503.19488). A site's number counts its element's sites in the structure's order. The gradients are calculated with harder PAW data than usual, which can change the gradients at elements other than Bi by about a tenth.", "Spin–orbit coupling is left out, which can move the gradients at and beside Bi. In our tests it moved some heavy elements' by next to nothing, and Bi's in Bi₂Se₃ by over half.", "The gradients are those of the magnetic state, whose order, uneven filling of the orbitals or slight distortion can give a site a gradient or an asymmetry that the structure's symmetry forbids. Where it makes a site's atoms differ, the largest is given. An NQR line leaves out the hyperfine field of that order, which would split it."], "caution": "Some of these results are doubtful; see the notes after them.", "values": {"sites": {"Ti1": {"Vzz_1e21_V_per_m2": -4.89, "asymmetry": 0.21, "isotope": "49Ti", "quadrupole_coupling_size_MHz": 29.2, "highest_NQR_line_MHz": 6.23}, "Ti2": {"Vzz_1e21_V_per_m2": -2.46, "asymmetry": 0.98, "isotope": "49Ti", "quadrupole_coupling_size_MHz": 14.7, "highest_NQR_line_MHz": 2.82}, "C": {"Vzz_1e21_V_per_m2": -1.51, "asymmetry": 0.23}, "Bi": {"Vzz_1e21_V_per_m2": -26.5, "asymmetry": 0.48, "Vzz_axis": "at 52° to its shortest bond (to Ti)", "isotope": "209Bi", "quadrupole_coupling_size_MHz": 270, "highest_NQR_line_MHz": 44.2}}}, "structure": {"cell": {"a": 7.082, "b": 10.497, "c": 3.488}, "sites": [["Ti", "4g", 0.1218, 0.1749, 0], ["Ti", "4h", 0.1665, 0.9387, 0.5], ["C", "2a", 0, 0, 0], ["Bi", "4h", 0.0623, 0.6545, 0.5]], "relaxed_in": "r²SCAN", "starting_structure": "a calculated one from the Alexandria database"}, "ground_state": {"method": "r²SCAN", "program": "dft", "energy_above_hull_meV_per_atom": 69, "magnetic_order": "ferromagnetic", "kind_of_order_is_decided_in_this_method": false}, "notes_on_the_results": {"notes": ["By Löwdin's projections, Bi's p orbital along the axis of Vzz holds 1.34 electrons, and the two across it 1.22 each on average. These counts move charge from anions to cations, so they compare only between sites with like neighbours, and to about 0.03 electron. In our tests an imbalance of under 0.2 electron followed the gradient poorly.", "At Ti1, Ti2 and C, a coarser mesh of k-points may change the gradient by up to a quarter, or by 0.04 × 10²¹ V/m² where it is small.", "Where the asymmetry is near 1, Vzz's sign and axis say little.", "The remaining notes are on the crystal's structure and ground state.", "The magnetic order is undecided, since the lowest states are too close to rank with confidence. DFT often gives a metal weak moments that the real one lacks, so this one's may not be real."]}, "run_times": {"this_property": ["r²SCAN single point with electric field gradients, 2 runs (14 atoms, spin-polarised, 800 eV cutoff): 2.9 min (336 k-points) and 4.2 min (750 k-points) on 16 vCPUs (Intel Xeon).", "r²SCAN single point (14 atoms, 336 k-points, spin-polarised): 66 s on 16 vCPUs (Intel Xeon).", "Together these used 2.2 vCPU-hours."]}}